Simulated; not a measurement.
{"formula": "CsYCdSe3", "space_group": "Cmcm", "property": "the gap's shift by zero-point motion and by warming, and its slope", "method": {"name": "the gap with temperature, starting from the crystal as relaxed in r²SCAN+rVV10", "program": "VASP 6.6.1; our DFT code; the learned potential PET-OMAD; the learned potential PET-MAD", "settings": {"functional": "r2SCAN"}, "run_in": "r²SCAN", "by_quantity": ["band gap: r²SCAN+rVV10's gap plus its shift to 300 K, by r²SCAN's harmonic phonons, and in part a learned potential's expansion of a structure that it relaxed and DFT didn't", "slope of the gap with temperature, zero-point shift of the gap: r²SCAN's harmonic phonons, and in part a learned potential's expansion of a structure that it relaxed and DFT didn't"], "in_general": "Second-order perturbation theory (Allen, Heine and Cardona, non-adiabatic) shifts the ground state's band edges by PBEsol's or r²SCAN's harmonic phonons, corrected for long polar waves. Thermal expansion comes from a learned potential, which relaxes the crystal itself, and its effect from the ground state's method. Anharmonicity, spin–orbit coupling and excitons are omitted. PBE's zero-point shifts mostly lie within 25% of measured ones (Miglio and others, 2020), and slopes are usually too gentle. A run that names no functional takes r²SCAN where the tool allows that for the crystal, and otherwise PBEsol. In our tests on 15 crystals, r²SCAN's zero-point shifts were 40% over measured ones at the median. PBEsol's shifts are ABINIT's or Quantum ESPRESSO 7.5's, with our own pseudopotentials. r²SCAN's are VASP's, from displaced supercells. Our scripts join the sums and work out α, the expansion, supercells' force constants and, outside ABINIT, the longest waves."}, "values": {"zero-point_shift_of_the_gap_with_r²SCAN's_phonons_in_meV": -113, "shift_of_the_gap_at_300_K_from_the_static_crystal's_with_r²SCAN's_phonons_in_meV": -193, "change_of_the_gap_with_temperature_near_300_K_with_r²SCAN's_phonons_in_meV/K": -0.395, "change_of_the_gap_with_temperature_near_300_K_at_a_fixed_lattice_with_r²SCAN's_phonons_in_meV/K": -0.497, "zero-point_shift_of_the_gap_at_a_fixed_lattice_with_r²SCAN's_phonons_in_meV": -122, "shift_of_the_gap_at_300_K_at_a_fixed_lattice_with_r²SCAN's_phonons_in_meV": -228, "band_gap_at_300_K_with_r²SCAN's_phonons_in_eV": 2.46, "Fröhlich_coupling_α_of_the_more_strongly_coupled_carrier_with_r²SCAN's_phonons": 2.4}, "structure": {"cell": {"a": 4.247, "b": 15.82, "c": 11.094}, "sites": [["Cs", "4c", 0, 0.2571, 0.25], ["Y", "4a", 0, 0, 0], ["Cd", "4c", 0, 0.5431, 0.25], ["Se", "4c", 0, 0.9407, 0.25], ["Se", "8f", 0, 0.379, 0.5444]], "relaxed_in": "r²SCAN+rVV10", "starting_structure": "a measured one from the Crystallography Open Database"}, "notes_on_the_results": {"notes": ["The gap with temperature, by the non-adiabatic theory of Allen, Heine and Cardona in VASP, with r²SCAN's electrons and harmonic phonons in the ground state's own cell. Between the ground state's band edges this calculation has a gap of 2.71 eV.", "At a fixed lattice, zero-point motion moves the valence edge (at Γ) by +61 meV and the conduction edge (at the zone-boundary point k = (0, 1, 0)) by −62, and so the gap by −122. At 300 K these are +113, −115 and −228 meV.", "For comparison, the long-range field of polar phonons alone would bind a hole by 51 meV (α = 2.4, with ⟨√m⟩² = 0.8 electron masses), and an electron by 50 meV (α = 2.4, with ⟨√m⟩² = 0.76 electron masses). That is Fröhlich's αħω, with ε∞ = 5.1, ε₀ = 11.0 and a mean polar phonon of 21 meV. The Born charges and ε∞ are by perturbation theory in our DFT code, with r²SCAN.", "The phonons' mean energy is 14 meV. The atoms' root mean square displacements along one axis at 0 and 300 K are, in pm: Se 4.5 and 11.2; Y 4.3 and 10.7; Cd 4.4 and 12.3; Cs 5.1 and 15.9.", "The thermal expansion is by the quasi-harmonic approximation to first order, in the learned potential PET-OMAD, on a structure that the potential relaxed and DFT didn't. Put on the ground state's own cell, it changes the volume by +0.42% at 0 K and +2.15% at 300 K, by which temperature it has changed a by +0.51%, b by +1.05% and c by +0.58%. In r²SCAN+rVV10 that moves the gap by +9 and +36 meV, with a slope of +0.102 meV/K near 300 K. A second learned potential, PET-MAD, gives its own expansion, likewise of a structure that it relaxed, by which the gap in r²SCAN+rVV10 moves by +9 and +34 meV, with a slope of +0.097 meV/K. Such potentials' expansions are typically 10 to 20% off measurement, and they often err on which axis expands more.", "In all, the gap lies −113 meV from the static crystal's at 0 K, and −193 meV at 300 K. Near 300 K it changes by −0.395 meV/K: −0.497 by vibrations and +0.102 by expansion. With r²SCAN+rVV10's static gap of 2.66 eV, that leaves 2.46 eV at 300 K.", "The phonons were calculated in one supercell, of 72 atoms and with one wave vector for its electrons, and interpolated to a mesh of 18×18×8, with a correction for longer polar waves. Halving that mesh moves the shifts at 0 and 300 K by 23 and 23 meV, and the slope by 0.00 meV/K. Another valley lies close to the conduction edge, and may shift differently. The sum's broadening, of 20 meV, makes the polar phonons' part of the slope a tenth or two too steep. The conduction edge's shift was taken 0.04 Å⁻¹ from it, at the nearest point that the sums' meshes hold, which makes it less sure."], "on_the_method": {"caveats": ["A second learned potential, PET-MAD, gives its own expansion, likewise of a structure that it relaxed, by which the gap in r²SCAN+rVV10 moves by +9 and +34 meV, with a slope of +0.097 meV/K. Such potentials' expansions are typically 10 to 20% off measurement, and they often err on which axis expands more."]}}, "run_times": {"this_calculation": ["Our DFT code, r²SCAN single point (12 atoms, 40 k-points): 9 s on 4 vCPUs (AMD EPYC).", "Our DFT code, r²SCAN DFPT permittivity and Born charges with their ground state (12 atoms, 40 k-points, further k-points of its own for the field's response): 32 s on 16 vCPUs (AMD EPYC).", "The learned potential PET-OMAD, relaxation, and quasi-harmonic phonons in supercells (12-atom unit cell): 84 s on 4 vCPUs (Intel Xeon).", "Our DFT code, r²SCAN+rVV10 single point, 7 runs (12 atoms, 120 k-points): 14 to 20 s each on 4 vCPUs (AMD EPYC), summing to 2.2 min.", "Our DFT code, r²SCAN+rVV10 single point with band energies, 7 runs (12 atoms, 24 k-points, bands at 54 k-points): 6 to 17 s each on 16 vCPUs, summing to 74 s.", "Our DFT code, r²SCAN+rVV10 single point with band energies, 2 runs (12 atoms, 24 k-points, bands at 4 k-points): 8 to 9 s each on 4 vCPUs (AMD EPYC).", "The learned potential PET-MAD, relaxation, and quasi-harmonic phonons in supercells (12-atom unit cell): 1.9 min on 4 vCPUs (Intel Xeon)."]}}